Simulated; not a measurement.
{"formula": "Fe2RhGe", "space_group": "F-43m", "property": "orbital make-up of the electronic states", "method": {"name": "r²SCAN, with Löwdin's projections of the states", "program": "our DFT code", "known_error": "In our tests on 61 crystals, our DFT code and VASP agreed within 0.05 eV on a centre and 1 point on a share nine times in ten, but another choice of orbitals often changes a share by 10 to 60% of itself, and typically moves a centre by 0.1 eV, or by 0.3 for an early metal's d and 0.7 for a metal's p."}, "notes": ["Our DFT code projects the states on free atoms' orbitals, made orthogonal by Löwdin's method, and our own script averages over energy, so counts and shares are approximate.", "A shell's centre is the mean energy of the middle 80% of its filled states, over all its element's atoms, and its marks are the means around their 10% and 90% points. Its count includes its share of the bonds, so a formally empty shell has one too.", "Energies are from the Fermi level, and states are counted down to −12 eV, or −17 for Ge 4s and Ge 4p. A shell may have gaps between its marks, so its centre is a mean and needn't be a level. Weight in a distant band can pull a mark far out, and the centre too.", "Densities of states are of both spins, and are converged to about 5%, except beside narrow peaks and in dips. Those at the Fermi level are averaged over about 0.1 eV, so beside a steep edge they take in its tail.", "The rest of the states lies in shells that aren't named, such as most elements' outer s, or in no orbital, as between the atoms. Most metals' empty p shells aren't projected on, so their neighbours' counts and shares take in part of that weight.", "The remaining notes are on the crystal's structure and ground state.", "r²SCAN puts the magnetic metals Cr, Fe and Co too low in energy beside many of their compounds, so one that has been made can seem unstable, most of all where that element is among its competing phases.", "r²SCAN can give a metal moments that are too large, or that the real one lacks, and can choose the wrong order."], "values": {"filled_shells": {"Fe 3d": {"electrons_per_atom": 6.8, "centre_eV": -2.66, "lower_mark_eV": -5.0, "upper_mark_eV": -0.7}, "Rh 4d": {"electrons_per_atom": 8.4, "centre_eV": -3.37, "lower_mark_eV": -5.7, "upper_mark_eV": -1.2}, "Ge 4s": {"electrons_per_atom": 1.4, "centre_eV": -10.19, "lower_mark_eV": -11.3, "upper_mark_eV": -5.2}, "Ge 4p": {"electrons_per_atom": 3.1, "centre_eV": -4.7, "lower_mark_eV": -6.8, "upper_mark_eV": -1.6}}, "states_at_the_fermi_level_per_eV_per_atom": 0.56, "mean_states_per_eV_per_atom_in_ranges_from_the_fermi_level": {"−1.5 to 0 eV": 0.86, "−0.3 to 0 eV": 0.65, "0 to 0.3 eV": 0.37, "0 to 1.5 eV": 0.65}, "shares_at_the_fermi_level_percent": {"Fe 3d": 54, "Rh 4d": 25, "Ge 4p": 10, "Ge 4s": 1, "the rest": 9}, "states_at_the_fermi_level_per_eV_per_atom_of_its_element": {"Fe 3d": 0.6, "Rh 4d": 0.56, "Ge 4s": 0.03, "Ge 4p": 0.23}}, "structure": {"cell": {"a": 5.879}, "sites": [["Fe", "4a", 0, 0, 0], ["Fe", "4c", 0.25, 0.25, 0.25], ["Rh", "4b", 0.5, 0.5, 0.5], ["Ge", "4d", 0.75, 0.75, 0.75]], "relaxed_in": "r²SCAN", "starting_structure": "a calculated one from the Open Quantum Materials Database"}, "ground_state": {"method": "r²SCAN", "program": "our DFT code", "energy_above_hull_meV_per_atom": 62, "magnetic_order": "ferromagnetic"}, "notes_on_the_results": {"notes": ["Within 1.5 eV of the Fermi level the density of states, per eV and atom and averaged over about 0.1 eV, is highest (1.41) at +1.35 eV. Within 1.5 eV of the Fermi level it is lowest (0.26) at +0.35 eV."]}, "run_times": {"this_property": ["Our DFT code, r²SCAN single point with density of states (4 atoms, 11×11×11 k-mesh, 19×19×19 k-mesh for the density of states, spin-polarised): 43 s on 4 vCPUs (AMD EPYC)."]}}